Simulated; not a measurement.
{"formula": "Cu11V6O26", "space_group": "P-1", "property": "electronic permittivity and Born charges", "method": {"name": "HSE06 perturbation theory, with the ions held, on the structure from r²SCAN, in its magnetic order", "program": "dft", "known_error": "In our tests of HSE06 on 15 magnetic insulators, beside four in which it gave no value or didn't finish, the electronic permittivity was typically 6% from the measured one, and no crystal's mean error was much over 10%, except in two compounds of Eu, whose values were 20 and 51% too high."}, "notes": ["The indices and the reflectance, at normal incidence, hold well below the gap and above the vibrations, and the polarisability is by Clausius and Mossotti's relation. A single permittivity is a mean over directions, and the single index and the reflectance follow from the mean electronic permittivity. The principal indices are listed lowest first, and the birefringence is their spread.", "Tensors have x along a and y in the plane of a and b, and a Born tensor is that of the atom at its site's listed position, with a row for each direction of the field. An element's sites are numbered in the structure's order.", "The structure's stability wasn't tested in HSE06.", "The remaining notes are on the crystal's structure and ground state.", "r²SCAN can choose the wrong magnetic order, or give one to a crystal that really has none."], "caution": "Some of these results are doubtful; see the notes after them.", "structure": {"cell": {"a": 8.046, "b": 8.13, "c": 8.207, "alpha": 106.15, "beta": 107.29, "gamma": 90.99}, "sites": [["Cu", "1a", 0, 0, 0], ["Cu", "2i", 0.1327, 0.7889, 0.257], ["Cu", "2i", 0.1365, 0.3759, 0.1444], ["Cu", "2i", 0.2792, 0.5796, 0.5095], ["Cu", "2i", 0.2796, 0.1625, 0.8571], ["Cu", "2i", 0.4962, 0.295, 0.6623], ["V", "2i", 0.0776, 0.191, 0.4386], ["V", "2i", 0.267, 0.5884, 0.9361], ["V", "2i", 0.4327, 0.0946, 0.2455], ["O", "2i", 0.0251, 1.0041, 0.2495], ["O", "2i", 0.0901, 0.7869, 0.4778], ["O", "2i", 0.1109, 0.3687, 0.3704], ["O", "2i", 0.114, 0.7273, 0.9934], ["O", "2i", 0.1808, 0.38, 0.9272], ["O", "2i", 0.2405, 0.1223, 0.073], ["O", "2i", 0.2604, 0.1853, 0.6113], ["O", "2i", 0.2686, 0.5963, 0.2789], ["O", "2i", 0.2838, 0.5728, 0.7359], ["O", "2i", 0.3755, 0.946, 0.3248], ["O", "2i", 0.3925, 0.9595, 0.8196], ["O", "2i", 0.4681, 0.6657, 0.0885], ["O", "2i", 0.49, 0.29, 0.4232]], "relaxed_in": "r²SCAN", "starting_structure": "a measured one from the Crystallography Open Database"}, "values": {"electronic_permittivity": 4.66, "refractive_index": 2.16, "principal_refractive_indices": [2.098, 2.165, 2.214], "birefringence": 0.116, "reflectance_below_the_gap": 0.135, "electronic_polarisability_Å3_per_formula_unit": 64.2, "electronic_permittivity_tensor": [[4.67, 0.13, -0.1], [0.13, 4.47, 0], [-0.1, 0, 4.85]], "born_charges_e": [{"site": "Cu1", "mean": 2.44, "tensor": [[2.64, 0.12, 0.31], [-0.05, 1.85, 0.31], [0.29, -0.09, 2.83]]}, {"site": "Cu2", "mean": 2.34, "tensor": [[2.3, 0.12, -0.64], [-0.06, 2.65, 0.25], [-0.31, 0.03, 2.07]]}, {"site": "Cu3", "mean": 2.34, "tensor": [[2.43, -0.01, -0.16], [0.19, 2.22, -0.51], [0.08, 0.05, 2.36]]}, {"site": "Cu4", "mean": 2.34, "tensor": [[2.12, 0.09, -0.05], [0.71, 2.32, 0.07], [-0.05, -0.15, 2.57]]}, {"site": "Cu5", "mean": 2.46, "tensor": [[2.27, -0.38, 0.02], [-0.12, 2.56, -0.13], [-0.32, 0.14, 2.55]]}, {"site": "Cu6", "mean": 2.15, "tensor": [[2.35, 0.42, 0.34], [-0.03, 1.55, 0.19], [0, -0.08, 2.56]]}, {"site": "V1", "mean": 4.48, "tensor": [[4.5, 0.24, 0.12], [0.23, 4.26, 0.2], [0.03, 0.14, 4.67]]}, {"site": "V2", "mean": 4.42, "tensor": [[4.69, -0.28, -0.45], [0.22, 3.92, 0.16], [0.05, -0.04, 4.65]]}, {"site": "V3", "mean": 3.99, "tensor": [[4.08, 0.36, 0.18], [-0.59, 3.87, 0.04], [-0.01, 0.25, 4.03]]}, {"site": "O1", "mean": -2.23, "tensor": [[-1.12, 0.02, 0.09], [0.19, -2.48, -1.35], [0.22, -1.33, -3.08]]}, {"site": "O2", "mean": -1.9, "tensor": [[-3.4, 0.04, 1.32], [-0.13, -0.96, 0.21], [0.99, 0.16, -1.34]]}, {"site": "O3", "mean": -1.98, "tensor": [[-1.03, -0.78, 0.34], [-1.0, -3.37, 0.84], [0.19, 0.72, -1.54]]}, {"site": "O4", "mean": -2.22, "tensor": [[-3.21, 1.13, 0.35], [1.07, -1.82, -0.46], [0.2, -0.34, -1.63]]}, {"site": "O5", "mean": -2.05, "tensor": [[-1.55, -0.46, 0.32], [-0.62, -3.27, -0.07], [0.22, -0.19, -1.34]]}, {"site": "O6", "mean": -2.26, "tensor": [[-2.55, 0.49, -0.79], [0.62, -1.78, 0.81], [-0.97, 0.55, -2.46]]}, {"site": "O7", "mean": -1.98, "tensor": [[-2.28, 0.21, -1.64], [0.23, -0.87, 0.53], [-1.31, 0.51, -2.8]]}, {"site": "O8", "mean": -1.87, "tensor": [[-1.75, -0.05, -0.04], [-0.28, -2.02, -0.02], [-0.04, 0.13, -1.85]]}, {"site": "O9", "mean": -1.91, "tensor": [[-1.22, -0.17, 1.12], [-0.17, -0.93, 0.55], [1.16, 0.64, -3.59]]}, {"site": "O10", "mean": -1.67, "tensor": [[-1.36, -1.16, 0.3], [-0.76, -2.71, 0.56], [0.16, 0.52, -0.95]]}, {"site": "O11", "mean": -1.68, "tensor": [[-2.94, 0.75, 0.71], [0.86, -1.1, -0.29], [0.84, -0.24, -1.01]]}, {"site": "O12", "mean": -1.94, "tensor": [[-2.31, -0.23, -1.27], [-0.3, -0.94, -0.36], [-1.38, -0.3, -2.55]]}, {"site": "O13", "mean": -2.03, "tensor": [[-1.31, -0.41, -0.35], [-0.27, -2.04, -1.36], [0.09, -1.14, -2.74]]}]}, "ground_state": {"method": "r²SCAN", "program": "dft", "energy_above_hull_meV_per_atom": 10, "magnetic_order": "antiferromagnetic"}, "notes_on_the_results": {"notes": ["Where the gap without exact exchange is narrow or closed, as it is here, HSE06's electronic permittivity can be far off.", "The remaining notes are on the crystal's structure and ground state.", "In rougher runs, whose k-points may differ, another magnetic order lies only 1.9 meV per Cu above the one that is given, and has a gap in r²SCAN that is about 0.3 eV narrower.", "Without a U, the gap in r²SCAN of a compound with moments on an open d shell can be several times too narrow."]}, "run_times": {"this_property": ["HSE06 single point (86 atoms, 12 k-points, spin-polarised): 7.5 min on 16 vCPUs (AMD EPYC).", "HSE06 DFPT permittivity and Born charges with their ground state (86 atoms, 12 k-points, further k-points of its own for the field's response, spin-polarised): 99 min on 32 vCPUs (Intel Xeon).", "Together these used 55 vCPU-hours."]}}